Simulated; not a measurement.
{"formula": "Zr2FeH5", "space_group": "P4/ncc", "property": "magnetocrystalline anisotropy and orbital moments", "method": {"name": "r²SCAN with spin–orbit coupling, in the projected form, by second variation, summed by tetrahedra, without the spins' canting", "program": "dft", "known_error": "On 20 ferromagnetic metals in our tests, given their measured structures and orders, it had the measured easy direction for 16 and the anisotropy constant within a factor of two for 10, but another order can reverse its sign. r²SCAN has no unique form for spins that can tilt. On 60 random magnets with small cells, in the DFT code but with smearing, older PAW data and coarser k-meshes, the spin–orbit part in its multicollinear form, which we trust less, differed from the projected form's by a median of 21%, and had the other sign for 6."}, "notes": ["The anisotropy is for 0 K, and includes the dipolar energy. We haven't tested the orbital moments against measurements.", "The remaining notes are on the crystal's structure and ground state.", "r²SCAN can give a metal moments that are too large, or that the real one lacks, and can choose the wrong order.", "r²SCAN puts the magnetic metals Cr, Fe and Co too low in energy beside many of their compounds, so this crystal's energy above the hull may be too high."], "structure": {"origin_choice": 2, "cell": {"a": 6.895, "c": 5.692}, "sites": [["Zr", "8f", 0.0879, 0.9121, 0.25], ["Fe", "4c", 0.25, 0.25, 0.013], ["H", "4b", 0.75, 0.25, 0], ["H", "16g", 0.0309, 0.1634, 0.0736]], "relaxed_in": "r²SCAN", "starting_structure": "a calculated one from the Materials Project"}, "values": {"anisotropy_constant_MJ_per_m3": -0.26, "anisotropy_energy_meV_per_magnetic_atom": -0.11, "easy_plane_at_right_angles_to": "c", "direction_is_clear_of_the_k_point_error": true, "orbital_moments_μB": {"spins along c": {"Fe": 0.053}, "spins along a": {"Fe": 0.057}}}, "ground_state": {"method": "r²SCAN", "program": "dft", "energy_above_hull_meV_per_atom": 65, "magnetic_order": "antiferromagnetic"}, "notes_on_the_results": {"notes": ["In the calculated order, spins are opposed in all of the Fe–Fe pairs at 2.85 Å. The real crystal's pattern can be another.", "Spin–orbit coupling is added to the collinear state by second variation. In r²SCAN the spin moments within atomic spheres are Fe ±1.62 μB.", "The spins lie in the plane at right angles to c. Along c they cost 0.108 meV per magnetic atom more, so K = −0.256 MJ/m³, to within about 0.013 from the k-points and how they are summed.", "In meV per magnetic atom, the energy along a less that along c is made of −0.061 from spin–orbit coupling in second variation with smearing, −0.008 from removing the smearing and −0.039 from the dipolar fields between the atoms (without a sample's shape). Half the change in each element's spin–orbit energy is Zr +0.050, Fe −0.107, H +0.000. That splits what two elements cause together equally between them, and would add up to the first part if second order were exact.", "Orbital moments are means over a site's atoms, projected on orthogonalised (Löwdin) atomic orbitals, in second variation, and positive where parallel to the atom's spin.", "The dipolar part is summed over the spin density of the run without spin–orbit coupling. It leaves out each atom's field on itself, taking an atom to be all the points that lie nearest to it. With touching spheres as the atoms, it would be −0.019 meV per magnetic atom, in place of −0.039.", "In its projected form, r²SCAN sees the spin density only along the direction that is being tested, so a tilt of the spins away from that direction has no exchange field. Symmetry lets the spins cant when they lie along some of these directions. The projected form leaves out the energy of that canting, which can exceed the whole anisotropy, and reverse its sign.", "The finest k-mesh has 1,792 points. The directions' energies are summed on it by tetrahedra, which have no smearing but converge more slowly with the k-mesh. The density, the spin and orbital moments and the elements' shares have a Gaussian smearing of 0.1 eV. The PAW data and the cutoff, of 561 eV, are the defaults of the DFT code."]}, "run_times": {"this_property": ["r²SCAN single point (32 atoms, 224 k-points, spin-polarised): 49 s on 8 vCPUs (Intel Xeon).", "NumPy and SciPy, dipolar sum over the spin density: 17 s on 8 vCPUs (Intel Xeon).", "r²SCAN single point with force-theorem magnetic anisotropy, continued from the converged state (32 atoms, 224 k-points, 1,792-point k-mesh for the non-self-consistent bands, spin-polarised): 6.5 min on 8 vCPUs (Intel Xeon).", "Together these used 61 vCPU-minutes."]}}